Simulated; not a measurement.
{"formula": "CsKRuO4", "space_group": "P2_1/m", "property": "effective masses", "method": {"name": "r²SCAN without spin–orbit coupling or phonons, as the bare bands' conductivity masses, averaged over each edge's carriers at 300 K", "program": "The DFT code and BoltzTraP2 26.3.1"}, "notes": ["A carrier's mass is the harmonic mean over directions.", "The distance to the next band is the least at one k-point, among the states within 0.1 eV of the edge.", "The masses are averaged over magnetic domains.", "The moments are held in their order, which a real crystal may have lost at 300 K. Another order, even of nearly the same energy, can halve or double a heavy mass.", "Values are capped at 50 mₑ. A heavier mass is only rough, and the interpolation's noise can make it far too light.", "The remaining notes are on the crystal's structure and ground state.", "r²SCAN can choose the wrong magnetic order, or give one to a crystal that really has none."], "caution": "Some of these results are doubtful; see the notes after them.", "values": {"electron_mass_mₑ": 48, "electron_masses_by_direction_mₑ": {"along b": 38, "at 6° from a": "over 50", "at 6° from the normal to the ab plane": "over 50"}, "electron_density_of_states_mass_mₑ": 19, "effective_density_of_conduction_states_at_300_K_per_cm3": 2e+21, "distance_to_the_next_conduction_band_of_its_spin_eV": 0.01, "hole_mass_mₑ": "over 50", "hole_masses_by_direction_mₑ": {"along b": 47, "at 5° from [101]": 48, "at 18° from [10−1]": "over 50"}, "hole_density_of_states_mass_mₑ": 19, "effective_density_of_valence_states_at_300_K_per_cm3": 2e+21, "distance_to_the_next_valence_band_of_its_spin_eV": 0.0}, "structure": {"cell": {"a": 5.563, "b": 6.208, "c": 8.394, "beta": 104.15}, "sites": [["Cs", "2e", 0.1654, 0.25, 0.1216], ["K", "2e", 0.7886, 0.25, 0.4718], ["Ru", "2e", 0.4032, 0.25, 0.7324], ["O", "2e", 0.3009, 0.25, 0.5116], ["O", "2e", 0.7309, 0.25, 0.7816], ["O", "4f", 0.285, 0.0121, 0.7996]], "relaxed_in": "r²SCAN", "starting_structure": "a calculated one from the Alexandria database"}, "ground_state": {"method": "r²SCAN", "program": "dft", "energy_above_hull_meV_per_atom": 27, "magnetic_order": "antiferromagnetic"}, "notes_on_the_results": {"notes": ["Electrons: 37.7 mₑ along b, 52 at 6° from a and 61 at 6° from the normal to the ab plane, with a harmonic mean of 48.4. Their density-of-states mass, with all bands and valleys, is 18.6 mₑ. At the edge's own wavevector, the next band of its spin lies 0.08 eV higher. Among the states within 0.1 eV of the edge, that vertical distance falls to about 0.01 eV.", "Holes: 47.0 mₑ along b, 47.8 at 5° from [101] and 76 at 18° from [10−1], with a harmonic mean of 54. Their density-of-states mass, with all bands and valleys, is 18.5 mₑ. At the edge's own wavevector, the next band of its spin lies 0.08 eV lower. Among the states within 0.1 eV of the edge, that vertical distance falls to zero.", "The gap of these bands, 1.36 eV, is well under HSE06's, 2.69, so their edges may be other states than the real ones, or have other shapes.", "The magnetic cell is twice as large as the crystal's primitive cell. That folds the bands, so the next band can be the same one, brought from another wavevector.", "A check of the slopes at some points suggests that the interpolation makes the holes about 9% too heavy.", "The remaining notes are on the crystal's structure and ground state.", "Without a U, the gap in r²SCAN of a compound with moments on an open d shell can be several times too narrow.", "The ground state leaves out spin–orbit coupling, which is strong on Ru, and can change or remove the moments, and with them the order and any gap."], "on_the_method": {"known_error": "We have no test on magnets or on bands as narrow as its electrons' and holes', whose masses depend strongly on the functional, and whose real carriers often hop as small polarons."}}, "run_times": {"this_property": ["r²SCAN single point with band energies, 4 runs (28 atoms, 75 k-points, spin-polarised): from 28 s (bands at 50 k-points) to 2.4 min (bands at 320 k-points) on 16 vCPUs, summing to 6.8 min.", "BoltzTraP2, band interpolation and Boltzmann transport (28 atoms, 16 bands, 179 irreducible k-points): 4 s on 4 vCPUs (AMD EPYC).", "Together these used 1.8 vCPU-hours."]}}